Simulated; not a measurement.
{"formula": "Zr2TeS3", "space_group": "C2/m", "property": "orbital make-up of the electronic states", "method": {"name": "r²SCAN+rVV10, with Löwdin's projections of the states", "program": "our DFT code", "known_error": "In our tests on 61 crystals, our DFT code and VASP agreed within 0.05 eV on a centre and 1 point on a share nine times in ten, but another choice of orbitals often changes a share by 10 to 60% of itself, and typically moves a centre by 0.1 eV, or by 0.3 for an early metal's d and 0.7 for a metal's p."}, "notes": ["Our DFT code projects the states on free atoms' orbitals, made orthogonal by Löwdin's method, and our own script averages over energy, so counts and shares are approximate.", "A shell's centre is the mean energy of the middle 80% of its filled states, over all its element's atoms, and its marks are the means around their 10% and 90% points. Its count includes its share of the bonds, so a formally empty shell has one too.", "Energies are from the valence-band top, and states are counted down to −17 eV. A shell may have gaps between its marks, so its centre is a mean and needn't be a level. Weight in a distant band can pull a mark far out, and the centre too.", "The shares of the highest filled and the lowest empty state are means over any states that are degenerate with them. Those within 0.3 eV can differ, since a flatter band nearby can outweigh that state.", "The rest of the states lies in shells that aren't named, such as most elements' outer s, or in no orbital, as between the atoms. Most metals' empty p shells aren't projected on, so their neighbours' counts and shares take in part of that weight.", "These states are calculated without spin–orbit coupling, which would split Te 5p."], "caution": "The crystal's structure or ground state is in some doubt; see the notes after the results.", "structure": {"cell": {"a": 14.169, "b": 3.753, "c": 12.967, "beta": 117.4}, "sites": [["Zr", "4i", 0.2526, 0, 0.1232], ["Zr", "4i", 0.2458, 0, 0.6203], ["Te", "4i", 0.1009, 0, 0.2159], ["S", "4i", 0.139, 0, 0.7347], ["S", "4i", 0.3622, 0, 0.5125], ["S", "4i", 0.3618, 0, 0.014]], "relaxed_in": "r²SCAN+rVV10", "starting_structure": "a calculated one from the Alexandria database"}, "values": {"filled_shells": {"Zr 4d": {"electrons_per_atom": 2.7, "centre_eV": null, "lower_mark_eV": null, "upper_mark_eV": -1.8}, "Te 5s": {"electrons_per_atom": 1.8, "centre_eV": -10.9, "lower_mark_eV": -11.2, "upper_mark_eV": -8.0}, "Te 5p": {"electrons_per_atom": 4.3, "centre_eV": -2.31, "lower_mark_eV": -4.5, "upper_mark_eV": -1.1}, "S 3p": {"electrons_per_atom": 4.6, "centre_eV": -3.6, "lower_mark_eV": -4.9, "upper_mark_eV": -1.9}}, "shares_within_0.3_eV_of_the_valence_band_top_percent": {"Te 5p": 56, "Zr 4d": 21, "S 3p": 20, "the rest": 2}, "shares_within_0.3_eV_of_the_conduction_band_bottom_percent": {"Zr 4d": 74, "S 3p": 16, "Te 5p": 3, "the rest": 6}, "shares_of_the_highest_filled_state_percent": {"Te 5p": 60, "S 3p": 25, "Zr 4d": 12, "the rest": 2}, "shares_of_the_lowest_empty_state_percent": {"Zr 4d": 76, "S 3p": 16, "Te 5p": 2, "the rest": 6}}, "ground_state": {"method": "r²SCAN+rVV10", "program": "our DFT code", "energy_above_hull_meV_per_atom": 12, "magnetic_order": "none"}, "notes_on_the_results": {"notes": ["Part of Zr 4d lies far down, among the s bands, which pull its lower mark down to −10.1 eV, and can pull its centre too, which comes out at −4.02 eV, so neither is given as a value.", "The remaining notes are on the crystal's structure and ground state.", "In r²SCAN+rVV10, a gap as narrow as this crystal's is often half the real one, or less."]}, "run_times": {"this_property": ["Our DFT code, r²SCAN+rVV10 single point with density of states (12 atoms, 8×8×8 k-mesh, 16×16×16 k-mesh for the density of states): 2.1 min on 16 vCPUs (AMD EPYC)."]}}